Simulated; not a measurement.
{"what": "The passage of one Ni atom through monolayer 1T-HfS₂ with two S vacancies, one in each face and as close as they can be.", "series": ["Metals through monolayer 1T-HfS₂ with two S vacancies, one in each face and as close as they can be (the metal changes)", "Ni through openings in monolayer 1T-HfS₂ (the opening changes)", "Ni through sheets with two chalcogen vacancies, one in each face and as close as they can be (the sheet changes)"], "method": "Plane-wave PAW DFT in our DFT code, with a smooth cutoff about 480 eV, Gaussian smearing of 0.01 eV, a dipole correction and a search for lower electronic states at each minimum and top. Structures, and every value that names no other method, are from r²SCAN+rVV10 on Γ alone, at its own lattice constant. The values of HSE06+rVV10, rev-vdW-DF2, RPBE are single points at those structures, and not their own minima or saddles. HSE06's rVV10 has our DFT code's own fitted damping. RPBE has no dispersion. Each value under energies includes the change that r²SCAN+rVV10 gave on a Γ-centred 3×3 k-mesh. The periodic cell is neutral, with one guest, and the sheet free-standing, with no substrate, metal film or field. Energies are static, with no zero-point or thermal terms, and with collinear spin and no spin–orbit coupling.", "search": "The learned potential PET-MAD-S 1.6 proposed the structures: it dropped the atom on up to ten spots of each face (or of one, where they're alike) and put it at 16 random places in the sheet, all within 3.4 Å of the defect's middle, and relaxed 8 ways through, of which 1 had its minima relaxed in DFT. The minima and tops given here were then relaxed in r²SCAN+rVV10, with every atom free and the cell fixed, the tops by a climbing elastic band. The atom was also dropped into the widest channel in r²SCAN+rVV10 itself. The path is the lowest over all those hops, which may be joined through copies by symmetry. Hops that looked far lower than the highest weren't climbed. No path was tried on which the atom stays behind in place of one of the sheet's, so a lower route may exist.", "lab_check": "The barriers are unchecked, as we found no measured one for a metal's passage through a known opening. Against related measurements, mostly on supported sheets or bulk crystals, r²SCAN+rVV10 missed two of our marks. Taking a top under the free atom's energy plus 0.3 eV as passable, it gave 4 of 5 reported outcomes (3 of them inferred with DFT's help), but not the only one that was blocked, Au at bilayer silica. For K on graphene it gave a binding 46% (0.46 eV) stronger, and a height just over 7% lower, than those on graphite, against marks of 25% and 7%. It met our marks on 6 bond lengths in graphene's holes (1.2% off on average; 4 are EXAFS fits of N-doped carbon powders) and on adatoms' sites and magnetism (5 of 6 right, but not Co's site).", "known_errors": "The search can miss a lower path or minimum. A second one, with other random starts and twice the effort, moved 5 of 58 random cases' barriers by over 0.1 eV: one down by 0.4 eV (53%), and four up by 8 to 14%. Another learned potential led DFT to a barrier over 0.1 eV lower in 2 of 27 (by 4 to 5%), and to such a deeper minimum in 1 of 28 (by 7% of its binding). Cells about twice as large moved 10 barriers by 0.05 eV on average (1.5% of their mean, but 45% of the smallest), and their binding energies by up to 7%, though the cases that depend most on the k-mesh weren't among them. In 4 cases VASP, on the same structures, differed by up to 0.02 eV in the barrier (at most 8%) and up to 0.13 eV in the binding energy (29% of that one).", "definitions": "A minimum counts if the guest has pulled none of the sheet's atoms from its place and lies within 4.2 Å of the defect's axis, or else only where no other was found. A landing is the lowest such one that an atom dropped from that side relaxed into, which can lie within the sheet, or at which the proposed paths stopped at over 1.9 Å from the middle on that side, if the way from there has the same top. A barrier is the path's top over that landing, so it leaves out the energy to get away again afterwards. The binding energy is the free atom's and the empty sheet's, less that of the deepest minimum that counts, which needn't lie on the path. A height is over the sheet's middle plane, as that lies about the atom. The solid metal is fcc Ni.", "empty_sheet": {"cell": "Hf16S30", "unstrained_lattice_constant_A": 3.633, "faces_are_alike": true, "widest_straight_channel_radius_to_the_nuclei_A": 2.2, "cell_moment_muB": {"r²SCAN+rVV10": 2.0, "HSE06+rVV10": 2.0, "rev-vdW-DF2": 2.0, "RPBE": 2.0}, "about_the_moments": "On the finer k-mesh r²SCAN+rVV10 gives the cell 1.78 μB, so these moments, and the splitting of any levels, come partly from the coarser one.", "highest_filled_and_lowest_empty_level_from_the_upper_vacuum_eV": {"r²SCAN+rVV10": [-5.05, -4.95], "HSE06+rVV10": [-5.07, -4.81]}, "about": "This is the lowest form that was found from starts near the plain cut. One whose atoms have hopped to other sites could be lower.", "largest_move_as_the_opening_relaxed_A": 0.38}, "free_atom_moment_muB": {"r²SCAN+rVV10": 2.0, "HSE06+rVV10": 2.0, "rev-vdW-DF2": 2.0, "RPBE": 2.0}, "energies": {"barrier_from_above_eV": {"r²SCAN+rVV10": 1.51, "HSE06+rVV10": 1.52, "rev-vdW-DF2": 1.25, "RPBE": 1.42}, "binding_energy_eV": {"r²SCAN+rVV10": 5.32, "HSE06+rVV10": 4.37, "rev-vdW-DF2": 5.35, "RPBE": 4.54}, "top_over_the_free_atom_eV": {"r²SCAN+rVV10": -3.82, "HSE06+rVV10": -2.85, "rev-vdW-DF2": -4.1, "RPBE": -3.12}, "deepest_minimum_over_the_solid_metal_eV": {"r²SCAN+rVV10": -0.48}, "top_over_the_solid_metal_eV": {"r²SCAN+rVV10": 1.03}, "deepest_minimum_over_an_adatom_on_the_perfect_sheet_eV": {"r²SCAN+rVV10": -1.1, "HSE06+rVV10": -1.03, "rev-vdW-DF2": -0.91, "RPBE": -0.89}, "top_over_an_adatom_on_the_perfect_sheet_eV": {"r²SCAN+rVV10": 0.41, "HSE06+rVV10": 0.49, "rev-vdW-DF2": 0.34, "RPBE": 0.53}}, "agreement": {"barrier_from_above": "The 4 functionals span 0.27 eV (18% of r²SCAN+rVV10's value), and agree on the sign.", "binding_energy": "The 4 functionals span 0.98 eV (18% of r²SCAN+rVV10's value), and agree on the sign.", "top_over_the_free_atom": "The 4 functionals span 1.25 eV (33% of r²SCAN+rVV10's value), and agree on the sign."}, "rates": {"about": "log₁₀ of the passages a second of an atom at the upper landing, by Arrhenius's law with an assumed, and not calculated, attempt frequency of 10¹³ per second. It leaves out getting away on the far side, and the atom's leaving by easier ways.", "at_100_C": {"r²SCAN+rVV10": -7.4, "HSE06+rVV10": -7.5, "rev-vdW-DF2": -3.9, "RPBE": -6.2, "spread_in_decades": 3.6}, "at_400_C": {"r²SCAN+rVV10": 1.7, "HSE06+rVV10": 1.6, "rev-vdW-DF2": 3.6, "RPBE": 2.4, "spread_in_decades": 2.0}}, "landing_from_above": {"height_A": 1.0, "nearest_neighbours_A": {"S": [2.23, 2.23], "Hf": [2.5, 2.5, 2.63]}, "guest_hirshfeld_moment_muB": 0.03, "guest_bader_charge_e": -0.63, "largest_move_of_a_sheet_atom_A": 0.15, "cell_moment_muB": {"r²SCAN+rVV10": 2.0, "HSE06+rVV10": 2.0, "rev-vdW-DF2": 2.0, "RPBE": 2.0}, "about_the_moments": "On the finer k-mesh r²SCAN+rVV10 gives the cell 0.0 μB, so these moments, and the splitting of any levels, come partly from the coarser one.", "highest_filled_and_lowest_empty_level_from_the_upper_vacuum_eV": {"r²SCAN+rVV10": [-5.08, -4.97], "HSE06+rVV10": [-5.11, -4.83]}}, "top_of_the_path": {"height_A": 0.46, "nearest_neighbours_A": {"Hf": [2.42, 2.42, 2.51]}, "guest_hirshfeld_moment_muB": 0.02, "guest_bader_charge_e": -0.68, "largest_move_of_a_sheet_atom_A": 0.14, "cell_moment_muB": {"r²SCAN+rVV10": 2.0, "HSE06+rVV10": 2.0, "rev-vdW-DF2": 2.0, "RPBE": 2.0}, "about_the_moments": "On the finer k-mesh r²SCAN+rVV10 gives the cell 0.22 μB, so these moments, and the splitting of any levels, come partly from the coarser one.", "highest_filled_and_lowest_empty_level_from_the_upper_vacuum_eV": {"r²SCAN+rVV10": [-5.16, -5.06], "HSE06+rVV10": [-5.2, -4.91]}, "energy_of_bending_the_sheet_alone_eV": 0.2}, "path": {"about": "From above to below, in r²SCAN+rVV10, without the finer mesh. Energies count from the landing from above, and the images' include the smearing's entropy.", "steps": [{"minimum_eV": 0.0, "height_A": 1.0, "nearest_neighbours_A": {"S": [2.23, 2.23], "Hf": [2.5, 2.5, 2.63]}}, {"hop": "climbed", "top_eV": 1.46, "images_height_A": [1.0, 1.06, 1.24, 1.23, 0.46, -0.14, -0.77, -1.0], "images_eV": [0.0, 0.27, 0.65, 0.73, 1.46, 0.91, 0.1, 0.0], "images_cell_moment_muB": [2.0, 2.0, 2.0, 2.0, 2.0, 2.0, 2.0, 2.0]}, {"minimum_eV": 0.0, "height_A": -1.0, "nearest_neighbours_A": {"S": [2.23, 2.23], "Hf": [2.5, 2.5, 2.63]}}], "crosses_this_far_from_the_axis_A": 1.0}, "structures": {"about": "Cartesian positions in Å, from r²SCAN+rVV10, of the guest and of 24 of the sheet's atoms about its way.", "cell": [[14.533, 0.0, 0.0], [-7.267, 12.586, 0.0], [0.0, 0.0, 17.0]], "empty": ["Hf -1.06 1.83 0.00", "Hf -2.77 4.80 0.00", "S -0.89 3.70 1.48", "S -2.76 2.62 -1.48", "Hf 2.77 -4.80 0.00", "Hf 1.06 -1.83 0.00", "S 2.75 -2.62 1.48", "S 0.89 -3.70 -1.48", "Hf 2.98 1.72 -0.24", "S 4.49 0.56 1.36", "S 2.60 -0.50 -1.38", "Hf 0.92 4.74 -0.04", "S 2.73 3.61 1.36", "S 0.87 2.50 -1.38", "S -0.92 5.75 -1.47", "Hf 4.57 -1.57 -0.05", "S 4.68 2.70 -1.57", "Hf -4.57 1.57 0.05", "S -2.60 0.50 1.38", "S -4.49 -0.56 -1.36", "Hf -0.92 -4.74 0.05", "Hf -2.97 -1.72 0.24", "S -0.87 -2.50 1.38", "S -2.73 -3.61 -1.36"], "landing_from_above": ["Ni -0.75 -0.43 1.02", "Hf -0.99 1.80 -0.07", "Hf -2.77 4.78 -0.01", "S -0.89 3.68 1.45", "S -2.81 2.62 -1.48", "Hf 2.76 -4.79 -0.01", "Hf 1.06 -1.76 -0.07", "S 2.74 -2.61 1.45", "S 0.87 -3.75 -1.48", "Hf 2.91 1.68 -0.24", "S 4.46 0.55 1.35", "S 2.66 -0.52 -1.47", "Hf 0.92 4.75 -0.05", "S 2.70 3.59 1.35", "S 0.88 2.56 -1.47", "S -0.92 5.75 -1.48", "Hf 4.58 -1.58 -0.05", "S 4.63 2.68 -1.54", "Hf -4.53 1.57 0.08", "S -2.68 0.57 1.48", "S -4.48 -0.55 -1.35", "Hf -0.90 -4.71 0.08", "Hf -2.92 -1.68 0.21", "S -0.85 -2.61 1.48", "S -2.71 -3.61 -1.35"], "top_of_the_path": ["Ni 0.90 0.52 0.48", "Hf -1.08 1.86 0.14", "Hf -2.78 4.80 -0.02", "S -0.91 3.80 1.53", "S -2.77 2.62 -1.46", "Hf 2.77 -4.80 -0.02", "Hf 1.07 -1.87 0.14", "S 2.84 -2.69 1.53", "S 0.89 -3.71 -1.46", "Hf 2.97 1.72 -0.26", "S 4.52 0.58 1.35", "S 2.63 -0.56 -1.36", "Hf 0.92 4.73 -0.03", "S 2.76 3.62 1.35", "S 0.83 2.56 -1.36", "S -0.92 5.75 -1.48", "Hf 4.55 -1.57 -0.04", "S 4.70 2.71 -1.61", "Hf -4.56 1.58 0.03", "S -2.68 0.50 1.44", "S -4.47 -0.57 -1.35", "Hf -0.91 -4.74 0.03", "Hf -2.98 -1.72 0.29", "S -0.91 -2.57 1.44", "S -2.73 -3.58 -1.35"]}, "run_times": ["relaxation with r²SCAN+rVV10 in our DFT code (3 atoms): 8 s on 8 vCPUs (AMD EPYC).", "starting structures, relaxed by the learned potential PET-MAD-S 1.6 (46 atoms): 45 s on 4 vCPUs (AMD EPYC).", "r²SCAN+rVV10 relaxations in our DFT code, with searches for lower electronic states, 22 runs (46 to 47 atoms): 155 to 911 s each on 16 vCPUs (AMD EPYC).", "a search for resting places and paths, by the learned potential PET-MAD-S 1.6 (47 atoms): 391 s on 8 vCPUs (AMD EPYC).", "r²SCAN+rVV10 climbing elastic band in our DFT code, with a search for lower electronic states at its top (47 atoms): 1,039 s on 16 vCPUs (AMD EPYC).", "single points in our DFT code, with searches for lower electronic states, by r²SCAN+rVV10, rev-vdW-DF2, RPBE, 4 runs (1 to 47 atoms): 107 to 1,243 s each on 16 vCPUs (AMD EPYC).", "HSE06+rVV10 single point in our DFT code, started from r²SCAN+rVV10's, with searches for lower electronic states, 4 runs (1 to 47 atoms): 30 to 63 s each on one H200.", "single points in our DFT code, with searches for lower electronic states, by r²SCAN+rVV10 (46 atoms): 190 s on 16 vCPUs (AMD EPYC).", "r²SCAN+rVV10 relaxation of the solid metal in our DFT code (1 atoms): 8 s on 8 vCPUs (AMD EPYC)."]}